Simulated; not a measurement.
{"conductor": "W (bcc)", "boundary": "Σ5 (110)/(7-10)[001] asymmetric tilt boundary", "disorientation_deg": 36.9, "series": ["The resistance of grain boundaries in W (bcc): the misorientation of the (310) twin, on other planes through [001]", "The resistance of the Σ5 (110)/(7-10)[001] asymmetric tilt boundary in cubic conductors"], "method": "Landauer transmission at zero bias between two semi-infinite perfect crystals, from plane-wave PAW DFT in our DFT code, in r²SCAN, PBEsol, LAK (the meta-GGA of Lebeda, Aschebrock and Kümmel) and PBEsol+SOC (with spin–orbit coupling), all on one structure. The junction's potential comes from a slab of 116 atoms, with about 15 Å or more of each crystal, k-points that span 38 Å or more, a Gaussian smearing of 0.1 eV and no search for lower electronic states. Each crystal's potential comes from a bulk run of its own. The plane waves fade out smoothly around 330 eV in r²SCAN, 330 eV in PBEsol, 570 eV in LAK and 330 eV in PBEsol+SOC. The conductance per area, G, is averaged over the electrons' energies at 300 K, with the atoms at rest, and is summed over 1,500 inequivalent k-points in r²SCAN, which the program refined. With G₁ and G₂ the perfect crystals' ballistic conductances, the specific resistance is 1/G − (1/G₁ + 1/G₂)/2, a formula that takes the arriving electrons' directions to be randomised. 1 fΩ m² is 10⁻¹⁵ Ω m². In r²SCAN, PBEsol, LAK and PBEsol+SOC we left out the program's second self-consistent run, at 300 K and on refined k-points.", "structure_found_by": "The clean boundary is flat, ordered and at 0 K. 1,709 trials on interatomic potentials, ranked by the learned potential PET-MAD, proposed its forms. r²SCAN relaxed the best in a periodic bicrystal, whose boundaries are about 16 Å apart, and this is the lowest that ended soundly, or the simplest that ties with it. It was then set between two perfect crystals at r²SCAN's lattice, which were held at the offset of that bicrystal's grains, and r²SCAN relaxed the 22 Å between them again, in a slab with about 7 Å or more of each.", "tests": "On 15 ordered grain boundaries in 11 conductors, 25 Å of each crystal in the slab changed the resistance by at most 0.5%. Relaxing a region about 10 Å thicker around each of those boundaries changed its resistance by at most 2%. As a second code, SIESTA with TBtrans repeated 200 of our smaller ordered boundaries in PBEsol, on the same structures and by the same formula. Of those, 95 had a guest, and 183 were drawn at random. It gave no result on 2 more. Our DFT code's whole resistance differed from SIESTA's by a median 1.3%, and by at most 20%.", "lab_check": "This method missed its lab check. As a share of what measured polycrystals show for each boundary crossed, which is itself uncertain by up to twofold, the median resistance of clean coincidence boundaries was about 90% in Al, 20% in Cu and 20% in Ni. Against less certain measurements it was about 50% in Au and 80% in Mo. Aluminium's coherent twin resisted 9 times as much as in its one measurement, in each of two programs. Earlier studies by this method missed too, as real boundaries in bulk metals resisted more than the calculated ones.", "results": {"r²SCAN": {"specific_resistance_fOhm_m2": 1.7, "conductance_per_fOhm_m2": 0.3467, "perfect_crystal's_ballistic_conductance_per_fOhm_m2": {"lower grain": 0.803, "upper grain": 0.886}, "percent_of_channels_reflected": {"lower grain": 56.8, "upper grain": 60.9}, "percent_that_must_reflect_for_want_of_a_channel_at_the_same_wavevector_of_this_cell": {"lower grain": 4.0, "upper grain": 13.0}, "program's_estimate_of_the_k_sum's_error_in_the_conductance_percent": 0.9}, "PBEsol": {"specific_resistance_fOhm_m2": 1.54, "conductance_per_fOhm_m2": 0.3819, "perfect_crystal's_ballistic_conductance_per_fOhm_m2": {"lower grain": 0.882, "upper grain": 0.967}, "percent_of_channels_reflected": {"lower grain": 56.7, "upper grain": 60.5}, "percent_that_must_reflect_for_want_of_a_channel_at_the_same_wavevector_of_this_cell": {"lower grain": 6.0, "upper grain": 14.0}, "program's_estimate_of_the_k_sum's_error_in_the_conductance_percent": 0.7}, "LAK": {"specific_resistance_fOhm_m2": 1.94, "conductance_per_fOhm_m2": 0.3031, "perfect_crystal's_ballistic_conductance_per_fOhm_m2": {"lower grain": 0.696, "upper grain": 0.781}, "percent_of_channels_reflected": {"lower grain": 56.5, "upper grain": 61.2}, "percent_that_must_reflect_for_want_of_a_channel_at_the_same_wavevector_of_this_cell": {"lower grain": 4.0, "upper grain": 14.0}, "program's_estimate_of_the_k_sum's_error_in_the_conductance_percent": 0.8}, "PBEsol+SOC": {"specific_resistance_fOhm_m2": 1.74, "conductance_per_fOhm_m2": 0.331, "perfect_crystal's_ballistic_conductance_per_fOhm_m2": {"lower grain": 0.751, "upper grain": 0.815}, "percent_of_channels_reflected": {"lower grain": 55.9, "upper grain": 59.4}, "percent_that_must_reflect_for_want_of_a_channel_at_the_same_wavevector_of_this_cell": {"lower grain": 6.0, "upper grain": 13.0}, "program's_estimate_of_the_k_sum's_error_in_the_conductance_percent": 0.9}}, "range_across_methods_as_percent_of_their_mean": 23.5, "resistivity_that_one_such_boundary_across_a_line_every_10_nm_would_add_uOhm_cm": {"r²SCAN": 17.0, "PBEsol": 15.4, "LAK": 19.4, "PBEsol+SOC": 17.4}, "copper_calculated_likewise": {"boundary": "Σ5 (210)[001] symmetric tilt boundary", "specific_resistance_fOhm_m2": {"r²SCAN": 0.142, "PBEsol": 0.14, "LAK": 0.146}, "this_boundary's_over_that": {"r²SCAN": 12, "PBEsol": 11, "LAK": 13}}, "the_boundary": {"about": "In r²SCAN, for the clean boundary in the periodic bicrystal. A bond joins atoms within 3.83 Å. An atom is disturbed if its neighbours lie, as a root mean square, over a tenth of the shortest bond from their places in either grain.", "lattice_constants_A": [3.169, 3.169, 3.169], "energy_J_m2": 2.904, "excess_volume_A3_per_A2": 0.32, "repeat's_area_A2": 35.5, "the_boundary's_plane_is": "no mirror or glide plane", "disturbed_atoms_per_nm2": 33.8, "net_bonds_missing_per_nm2": 14.1, "shortest_distances_A": {"bicrystal": {"W–W": 2.57}, "bulk": {"W–W": 2.74}}}, "its_electrons": {"method": "r²SCAN", "percent_reflected_at_0.15_eV_below_the_Fermi_level_at_it_and_0.15_eV_above": [57, 59, 62], "least_and_most_Bader_charge_e": {"between_the_crystals": {"W": [-0.15, 0.1]}, "in_the_lower_crystal": {"W": 0.01}}}, "structure": {"repeat_in_the_plane_A": [[3.169, 0.0, 0.0], [-1.5845, 11.2041, 0.0]], "lower_crystal": {"fills_the_heights_below_A": 7.067, "vectors_A": [[1.5845, -2.2408, 0.0], [1.5845, 2.2408, 0.0], [-1.5845, 0.0, 2.2408]], "atoms_A": [["W", 0.0, 3.361, 8.187]]}, "atoms_between_A": [["W", -0.001, 3.356, 8.187], ["W", 1.581, 5.596, 8.186], ["W", -0.002, 7.844, 8.178], ["W", 1.584, 10.09, 8.184], ["W", 1.583, 1.126, 8.192], ["W", 1.584, 7.845, 10.41], ["W", 0.003, 10.099, 10.417], ["W", -0.007, 5.588, 10.42], ["W", -0.003, 1.129, 10.448], ["W", 1.575, 3.352, 10.443], ["W", -0.01, 7.837, 12.603], ["W", 1.605, 10.116, 12.629], ["W", 1.567, 5.584, 12.647], ["W", -0.021, 3.337, 12.695], ["W", 1.583, 1.141, 12.734], ["W", 1.516, 7.789, 14.785], ["W", 0.082, 10.122, 14.787], ["W", -0.029, 5.573, 14.901], ["W", 1.491, 3.372, 14.906], ["W", 0.052, 1.13, 15.196], ["W", -1.33, 9.444, 16.818], ["W", 1.838, 6.398, 17.078], ["W", 2.138, 3.08, 17.377], ["W", 1.896, 0.121, 17.857], ["W", 0.291, 8.104, 18.481], ["W", 0.348, 4.955, 18.759], ["W", 0.375, 1.841, 19.208], ["W", -1.266, 9.949, 19.768], ["W", 1.905, 6.759, 20.206], ["W", 1.942, 3.645, 20.573], ["W", 1.915, 0.526, 21.045], ["W", 0.324, 8.579, 21.531], ["W", 0.335, 5.424, 21.945], ["W", 0.341, 2.303, 22.379], ["W", -1.255, 10.374, 22.86], ["W", 1.912, 7.224, 23.309], ["W", 1.921, 4.086, 23.737], ["W", 1.918, 0.96, 24.189], ["W", 0.329, 9.026, 24.649], ["W", 0.331, 5.882, 25.089], ["W", 0.33, 2.748, 25.533], ["W", -1.255, 10.818, 25.989], ["W", 1.914, 7.678, 26.441], ["W", 1.915, 4.54, 26.884], ["W", 1.914, 1.405, 27.334], ["W", 0.328, 9.469, 27.784], ["W", 0.328, 6.331, 28.231], ["W", 0.329, 3.196, 28.675]], "upper_crystal": {"fills_the_heights_above_A": 28.901, "vectors_A": [[-3.169, 0.0, 0.0], [-1.5845, -11.2041, 0.0], [0.0, -3.1371, 0.4482]], "atoms_A": [["W", 3.497, 2.747, 25.539]]}}, "run_times": ["r²SCAN relaxation between two leads, in our DFT code (79 atoms): 15 s on one H100.", "r²SCAN transmission in our DFT code (116 atoms): 260 s on one H100.", "PBEsol transmission in our DFT code (116 atoms): 313 s on one H100.", "LAK transmission in our DFT code (116 atoms): 290 s on one H100.", "PBEsol+SOC transmission in our DFT code (116 atoms): 1,305 s on one H100."]}